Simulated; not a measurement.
{"formula": "Tl2SrGeO4", "space_group": "Pmn2_1", "property": "relaxed structure and formation energy", "method": {"name": "r²SCAN+rVV10", "program": "our DFT code", "known_error": "On layered crystals in our tests, it missed measured formation enthalpies by 0.08 eV per atom and volumes by 1.9% on average. Its competing phases and elements may have used any of our builds. Put on one zero, their energies agreed within 0.13 meV per atom in nine of ten, but about one magnetic run in fifty ended in another state."}, "notes": ["A learned potential took the relaxation's first steps, and DFT finished it. No distortion of lower symmetry was looked for, except any that an order of spins or orbitals brings, so the crystal may be unstable against one.", "The values with spin–orbit coupling rest on a further run, with no atom moved. All the others leave it out. In our tests on six compounds, our DFT code and VASP differed by 0.01 eV per atom on average in the coupling's effect on the formation energy.", "The hull is built from a list of measured and predicted phases of these elements, in the same method. Most of those were relaxed by a learned potential and then loosely by DFT, which in a few left the potential's cell as it was.", "Without spin–orbit coupling, which lowers free atoms of Tl, Pb, Bi and Po, the cohesive energy is too high.", "A label such as O1 counts that element's sites, in the structure's order.", "Our list of phases has no other structure of this formula, so none was compared.", "The gap in r²SCAN+rVV10 is typically 20 to 30% too narrow, by our tests."], "structure": {"cell": {"a": 7.38, "b": 8.032, "c": 5.357}, "sites": [["Tl", "4b", 0.2486, 0.1642, 0], ["Sr", "2a", 0, 0.3851, 0.4918], ["Ge", "2a", 0, 0.6255, 0.98], ["O", "2a", 0, 0.4043, 0.0206], ["O", "2a", 0, 0.6616, 0.6527], ["O", "4b", 0.1999, 0.7053, 0.1064]], "relaxed_in": "r²SCAN+rVV10", "before_relaxation": {"source": "a calculated one from the Alexandria database", "space_group": "Pmn2_1", "cell": {"a": 7.469, "b": 8.734, "c": 5.477}, "sites": [["Tl", "4b", 0.2491, 0.1855, 0], ["Sr", "2a", 0, 0.3948, 0.4979], ["Ge", "2a", 0, 0.6231, 0.9828], ["O", "2a", 0, 0.4179, 0.0354], ["O", "2a", 0, 0.6509, 0.656], ["O", "4b", 0.2016, 0.7014, 0.0987]]}}, "values": {"formation_energy_eV_per_atom": -1.8, "energy_above_hull_meV_per_atom": 67, "cohesive_energy_eV_per_atom": 4.56, "band_gap_eV": 1.69, "gap_is_direct": false, "least_direct_gap_eV": 1.79, "density_g_per_cm3": 6.62, "volume_Å3_per_atom": 19.85, "magnetic_order": "none", "formation_energy_with_spin_orbit_eV_per_atom": -1.766, "band_gap_with_spin_orbit_eV": 1.64, "least_direct_gap_with_spin_orbit_eV": 1.74, "dimensions_of_bonding": 2, "is_polar": true, "nearest_neighbours_Å": {"Ge–O": 1.75, "Sr–O": 2.38, "Tl–O": 2.39}, "neighbours": {"Tl": "3 O (1 at 2.39, 1 at 2.46 and 1 at 2.66 Å) [distorted TlO₃ trigonal pyramid]", "Sr": "5 O (4 at 2.38 to 2.53 and 1 at 2.84 Å)", "Ge": "4 O (2 at 1.75, 1 at 1.78 and 1 at 1.79 Å) [GeO₄ tetrahedron, angles 106 to 115°]", "O1": "1 Ge at 1.79 Å, 2 Sr at 2.53 and 2.84 Å and 2 Tl at 2.66 Å", "O2": "1 Ge at 1.78 Å, 1 Sr at 2.38 Å and 2 Tl at 2.46 Å", "O3": "1 Ge at 1.75 Å, 1 Tl at 2.39 Å and 1 Sr at 2.41 Å"}, "shortest_distances_of_other_pairs_Å": {"Sr–Ge": 3.25, "Tl–Ge": 3.59, "Tl–Sr": 3.67, "Tl–Tl": 3.67}, "lowest_mixture_of_other_formulas": [{"formula": "Tl6Ge2O7", "space_group": "P-3", "share_of_atoms": 0.469, "formation_energy_eV_per_atom": -1.228, "structure_is_by_analogy": true}, {"formula": "Sr2GeO4", "space_group": "Pna2_1", "share_of_atoms": 0.438, "formation_energy_eV_per_atom": -2.807, "structure_is_from": "the Materials Project"}, {"formula": "Tl2O", "space_group": "R-3m", "share_of_atoms": 0.094, "formation_energy_eV_per_atom": -0.68, "structure_is_from": "the Materials Project"}], "energy_above_that_mixture_meV_per_atom": 67}, "notes_on_the_results": {"notes": ["Through its 3 O, Tl shares an edge with 1 Sr, and corners with 2 Tl (Tl–O–Tl 87 to 98°), 2 Sr and 3 Ge. Through its 5 O, Sr shares edges with 2 Tl and 1 Ge, and corners with 4 Tl, 2 Sr (Sr–O–Sr 173°) and 3 Ge. Through its 4 O, Ge shares an edge with 1 Sr, and corners with 6 Tl and 3 Sr.", "The strongest bonds, judged by their lengths, form layers, and the shortest contact between those is Tl–O at 3.75 Å.", "The formation energy is relative to hcp Tl, fcc Sr (ferromagnetic in r²SCAN+rVV10, unlike the real metal; the moments lower that metal by about 8 meV per Sr atom), diamond Ge and O₂ molecules.", "No moments survive from a start with parallel spins.", "The band gap is indirect, from the zone-boundary point k = (0, 0.5, 0) to Γ. The least direct gap lies at Γ. Here k is in the reciprocal axes of the conventional cell."]}, "run_times": {"relaxation_and_ground_state": ["The learned potential PET-MAD, first guess at the structure, which DFT may not use (16 atoms): 11 s on 4 vCPUs (Intel Xeon).", "Our DFT code, r²SCAN+rVV10 single point, 2 runs (16 atoms): 19 s (24 k-points) and 45 s (45 k-points, spin-polarised) on 4 vCPUs (Intel Xeon).", "Our DFT code, r²SCAN+rVV10 relaxation, 2 runs (16 atoms): 14 s (120 k-points, 2 steps) and 17 s (45 k-points, 7 steps) on 16 vCPUs (Intel Xeon).", "Our DFT code, r²SCAN+rVV10 single point with band energies (16 atoms, 45 k-points, bands at 73 k-points): 23 s on 16 vCPUs (Intel Xeon).", "Our DFT code, r²SCAN+rVV10 single point with band energies, 2 runs (16 atoms, 45 k-points): 23 s (bands at 17 k-points) and 28 s (bands at 6 k-points) on 4 vCPUs (Intel Xeon).", "Our DFT code, r²SCAN+rVV10+SOC single point with band energies (16 atoms, 24 k-points, bands at 14 k-points): 32 s on 16 vCPUs (Intel Xeon).", "Together these used 31 vCPU-minutes."]}}